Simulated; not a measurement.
{"material": "amorphous Zr₅₈La₂₅Hf₁₇ oxide", "nominal_atomic_percent": {"Hf": 5.91, "La": 8.7, "O": 65.22, "Zr": 20.17}, "how_its_cells_were_made": "The learned potential PET-MAD-S 1.6 cooled 6 melts of about 99 atoms (starting temperature 4000 to 4400 K) at 87 to 270 K/ps, with its pressure corrected to DFT's, to 45% of their starting temperature, and then to 300 K in a few ps. VASP, in r²SCAN+rVV10 without spin, then relaxed each glass's atoms and volume at 0 K. Springs kept the hot anions from pairing. So fast a quench leaves more disorder than a real glass has, and the composition may really crystallise or unmix.", "cells": 6, "density": {"method": "The volume that VASP's r²SCAN+rVV10 gave after the learned potential's quench.", "known_error": "It was 4% from the measured density (root mean square) in 45 oxide glasses and dense films.", "g_per_cm3": 6.25}, "thermal_conductivity": {"method": "Calculated by the harmonic theory of Allen and Feldman, in r²SCAN+rVV10 without spin, by our plane-wave PAW DFT code. That relaxed each cell's atoms again at its volume, to 0.003 eV/Å, and found its force constants by perturbation theory, at 500 eV and Γ. They were interpolated to 4×4×4 wavevectors, with the long-ranged forces of the Born charges. A mode's diffusivity sums its couplings to the others by the heat flux, and we gave that sum's delta function a Gaussian's standard deviation of 0.98 to 1.1 meV, which is four spacings of the lower half of the modes. The modes have Bose–Einstein statistics, and the structure is frozen at every temperature. Anharmonicity, the long free paths of sound waves, any electrons' heat and a film's interfaces are left out.", "known_error": "It usually reads low, and it failed its check on films. For about 55 bulk oxide glasses at room temperature, it gave a median 0.8 of the measured value, and 0.65 to 1.1 for eight in ten. About a quarter of those were measured as diffusivities, which we multiplied by our own heat capacities. For 19 oxide and nitride films the median was 0.8 too, but that range was 0.5 to 1.6, and it predicted the changes between one laboratory's films no better than assuming none. In–Zn and In–Ga–Zn oxides read 0.45 to 0.75, and no oxide of Hf or Zr could be checked. Other temperatures are nearly unchecked, and the cold values can be much lower still, as Si₃N₄'s was at 100 K.", "numerical_tests": "In tests on three to fourteen oxide cells each, other k-points, a higher cutoff or HSE06 moved the value at 300 K by under 2%. Twice the atoms moved Al₂O₃'s by 2%, and SiO₂'s by −1 ± 8%. VASP's force constants, with our own sum, agreed within 3% in two cells.", "cautions": ["Some of these results are doubtful; see the notes after them."], "at_300_k_w_per_m_k": 0.859, "its_standard_error_over_the_cells": 0.02, "by_cell_at_300_k_w_per_m_k": {"1": 0.866, "2": 0.814, "3": 0.889, "4": 0.904, "5": 0.778, "6": 0.903}, "thermal_diffusivity_at_300_k_mm2_per_s": 0.363, "by_temperature_w_per_m_k": {"100 K": 0.439, "150 K": 0.605, "200 K": 0.722, "250 K": 0.803, "300 K": 0.859, "400 K": 0.927, "500 K": 0.963, "600 K": 0.985}, "notes_on_the_results": {"cautions": ["In cells 2 and 4, some interpolated modes away from Γ are imaginary, and are left out."]}}, "minimum_thermal_conductivity": {"method": "Cahill and Pohl's formula, for comparison, with the speeds of sound from Voigt's averages of VASP's r²SCAN+rVV10 elastic constants. For those a learned potential proposed how the ions follow a strain.", "known_error": "For about 75 oxides and nitrides, the value at 300 K was a median 1.0 times the measured one, and 0.7 to 1.6 for eight in ten. Such cells' Young's moduli average about a fifth under the measured ones, so the speeds are probably a tenth low.", "longitudinal_and_transverse_speeds_km_per_s": [5.11, 2.59], "at_300_k_w_per_m_k": 0.9, "at_high_temperature_w_per_m_k": 1.0}, "thermodynamics": {"method": "Our harmonic sums over the same r²SCAN+rVV10 modes of our DFT code, at constant volume.", "known_error": "They weren't checked against measurements. They leave out anharmonicity, expansion, the glass transition and the configurational entropy.", "heat_capacity_j_per_g_k": {"100 K": 0.161, "150 K": 0.242, "200 K": 0.303, "250 K": 0.347, "300 K": 0.379, "400 K": 0.417, "500 K": 0.439, "600 K": 0.452}, "vibrational_entropy_at_300_k_j_per_k_and_mole_of_atoms": 21.1, "zero_point_energy_mev_per_atom": 63.4}, "vibrations": {"method": "Our sums over the same harmonic r²SCAN+rVV10 modes and Allen–Feldman diffusivities of our DFT code, with the cells pooled. A participation ratio is 1 where all atoms share a mode's energy equally.", "known_error": "They weren't checked against measurements. In four cells of various glasses, VASP's wavenumbers agreed within about 5 cm⁻¹ (root mean square). So small a cell describes the lowest band poorly, and overstates a localised mode's participation ratio.", "columns": ["per cent of the modes", "their mean diffusivity in mm²/s", "per cent of the conductivity at 300 K", "their mean participation ratio at Γ", "per cent of the infrared intensity at Γ, by the Born charges of every cell"], "by_wavenumber_per_cm": {"0 to 50": [2.0, 0.863, 6.1, 0.18, 0.2], "50 to 100": [7.9, 0.519, 14.3, 0.23, 1.3], "100 to 150": [10.1, 0.437, 15.1, 0.29, 2.5], "150 to 200": [9.2, 0.393, 12.1, 0.38, 3.8], "200 to 250": [9.2, 0.337, 10.0, 0.41, 8.0], "250 to 300": [8.7, 0.313, 8.4, 0.42, 11.8], "300 to 350": [8.1, 0.315, 7.4, 0.38, 17.5], "350 to 400": [7.5, 0.307, 6.3, 0.37, 14.4], "400 to 450": [7.3, 0.303, 5.6, 0.35, 12.5], "450 to 500": [6.8, 0.289, 4.6, 0.32, 8.7], "500 to 550": [6.7, 0.29, 4.1, 0.31, 8.4], "550 to 600": [5.0, 0.263, 2.6, 0.29, 4.8], "600 to 650": [2.8, 0.215, 1.1, 0.26, 2.0], "650 to 700": [3.1, 0.251, 1.2, 0.26, 1.4], "700 to 750": [3.1, 0.201, 0.9, 0.19, 1.2], "750 to 800": [1.8, 0.128, 0.3, 0.1, 1.1], "800 to 850": [0.4, 0.074, 0.0, 0.08, 0.2]}}, "dielectric_response": {"method": "Perturbation theory in r²SCAN+rVV10 by our DFT code, on a shifted 2×2×2 mesh, with the ions' part from the harmonic modes at Γ. One soft mode can dominate that part in a cell, so these are medians over every cell.", "known_error": "These weren't themselves checked against measurements. In 356 oxide cells both constants were a median 2% above those of a method in VASP, whose static constant erred by about 25% against measured oxides. That one was 1.6 to 1.8 times too high for five of nine films with much La or Zr, and only 0.4 to 0.6 of the four highest measured constants, those of Nb₂O₅, SrTa₂O₆, LaLuO₃ and a bismuth borate.", "electronic_dielectric_constant": 4.5, "static_dielectric_constant": 25.1, "mean_born_charges_e": {"Hf": 4.88, "La": 4.27, "O": -2.58, "Zr": 5.05}}, "notes_on_the_results": {"remarks": ["1 of the 6 melts showed Bragg peaks at first, and ended amorphous only when cooled again, faster."]}, "run_times": ["r²SCAN+rVV10 relaxation, perturbation theory with a field and Allen–Feldman sums in our DFT code, 6 runs (98 to 103 atoms): 604 to 789 s each on 16 vCPUs (AMD EPYC)."]}